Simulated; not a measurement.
{"formula": "Rb4SrF6", "space_group": "R-3c", "property": "effective masses", "method": {"name": "r²SCAN without spin–orbit coupling or phonons, as the bare bands' conductivity masses, averaged over each edge's carriers at 300 K", "program": "The DFT code and BoltzTraP2 26.3.1", "known_error": "Our tests don't cover masses that fail their checks, or that are from a gap under 0.1 eV."}, "notes": ["Carrier masses, by BoltzTraP2 on the DFT code's bands in r²SCAN without spin–orbit coupling, whose gap is 6.62 eV. They are averaged over the carriers in all of a band edge's valleys at 300 K, with one relaxation time. Below, k is in the reciprocal axes of the conventional cell. The figures in these notes are only a guide, and aren't given as values.", "The remaining notes are on the crystal's structure and ground state.", "The gap of a halide in r²SCAN is typically 25 to 35% too narrow, by our tests."], "caution": "Some of these results are doubtful; see the notes after them.", "values": {"electron_mass_mₑ": null, "hole_mass_mₑ": null}, "structure": {"cell": {"a": 10.934, "c": 13.614}, "sites": [["Rb", "6a", 0, 0, 0.25], ["Rb", "18e", 0.3579, 0, 0.25], ["Sr", "6b", 0, 0, 0], ["F", "36f", 0.0266, 0.1881, 0.3966]], "relaxed_in": "r²SCAN", "starting_structure": "a calculated one from the Alexandria database"}, "ground_state": {"method": "r²SCAN", "program": "dft", "energy_above_hull_meV_per_atom": 49, "magnetic_order": "none"}, "notes_on_the_results": {"notes": ["Electrons, whose edge lies at Γ: 0.52 mₑ in the ab plane and 0.56 along c, with a harmonic mean of 0.53. Their density-of-states mass, with all bands and valleys, is 0.53 mₑ. At the edge's own wavevector, the next band lies 1.73 eV higher. Among the states within 0.1 eV of the edge, that vertical distance falls to about 1.58 eV.", "Holes, whose edge lies at the zone-boundary point k = (0, 0.5, 1): 34.6 mₑ in the ab plane and 26.1 along c, with a harmonic mean of 31.2. Their band comes within 0.02 eV of that edge at Γ, where the gap counts as direct. Their density-of-states mass, with all bands and valleys, is 28.2 mₑ. At the edge's own wavevector, the next band lies 0.05 eV lower. Among the states within 0.1 eV of the edge, that vertical distance falls to zero.", "These masses aren't settled, since they fail our usual checks: the holes' interpolated slopes are too far from the calculated ones."]}, "run_times": {"this_property": ["r²SCAN single point with band energies, 2 runs (22 atoms, 3×3×3 k-mesh): 16 s (bands at 3 k-points) and 26 s (bands at 16 k-points) on 4 vCPUs (Intel Xeon).", "r²SCAN single point with band energies, 7 runs (22 atoms, 3×3×3 k-mesh): from 14 s (bands at 58 k-points) to 87 s (bands at 320 k-points) on 16 vCPUs (Intel Xeon), summing to 5.1 min.", "BoltzTraP2, band interpolation and Boltzmann transport (22 atoms, 25 bands, 118 irreducible k-points): 11 s on 4 vCPUs (AMD EPYC).", "Together these used 85 vCPU-minutes."]}}